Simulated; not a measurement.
{"film": "amorphous In–Ga–Zn oxide (In:Ga:Zn = 2:1:1)", "defect": "one N in place of an O", "series": "N atoms in place of O in amorphous In–Ga–Zn oxide (In:Ga:Zn = 2:1:1), from site to site", "method": "Plane-wave PAW DFT in our DFT code, at the one k-point (¼, ¼, ¼) and at the film's own fixed lattice. r²SCAN found the structures, with the middle of a smooth cutoff at 330 eV in the searches and then at 540 eV. HSE06, DD-PBE0 and HISS are single points at those structures, at 510 eV. DD-PBE0 has 1/ε∞ = 0.267 of exact exchange, by the film's calculated ε∞, and HISS is a double range-separated hybrid. An even number of electrons was relaxed without spin, and then tested for a lower magnetic state in r²SCAN, but not in the hybrids. \"HSE06, relaxed\" is no single point, but has each structure converged again in HSE06. At each charge DFT relaxed starting structures about the site. Where a first round of those gave a form of the wanted sort, with an even number of electrons, a learned potential proposed more. The lowest form of that sort was taken, which needn't be the lowest in the cell. Where hops were searched, it then settled, step by step, into any lower minimum that it reaches with its charge kept, either over less than 0.2 eV or, if that minimum is no hop away, by a way no higher than its lowest hop. The film wasn't annealed about it. At −1 it's the ion N³⁻ at the chosen O's site, or within 2.5 Å of it. At 0 that N has one hole, and at +1 it's bonded to a neighbouring O, wherever the two then lie. A lone N with two holes, or one that is bonded to several O, wasn't searched. A single hole counts as trapped if two atoms have at least 0.45 of its spin in r²SCAN, by Hirshfeld's moments. r²SCAN tends to spread a hole, and to distort the film too little about it. It may find none where a hybrid would, and the hybrids' single points may bind one too weakly. That, or a missed form, would make the correlation energy U too low. A formation energy has the Fermi level at the same method's conduction edge, counts N from ½N₂ and O from ½O₂ at rest, and has Kumagai and Oba's correction for a charge's images. A level (q/q′) is the Fermi level at which those charges' lowest forms tie. Unless they say otherwise, levels are counted from the same method's conduction edge in the perfect cell, with its atoms at rest, so a positive one is in the band. The valence edge is that cell's highest filled level, and a level under it means that the holes would rather be in the band. Two charges' forms may lie at different places, and what is calculated from both then includes the energy of that move. The edges are from a 2×2×2 mesh through Γ. Electrons that spread over more than a quarter of the atoms are the band's, and give no value. Atoms' charges and spins, lengths and harmonic wavenumbers are r²SCAN's, the last with all but the defect's own atoms held. A free energy adds the ideal gases, those atoms' modes and an O₂'s spin states, less the chosen O's three modes for each O of the film that those atoms include or replace, and no other change in the film's vibrations or edges. To see whether the glass itself had relaxed, each of r²SCAN's forms was undone and relaxed, which can miss a gain. A form one hop away wasn't, and may include one. It's the end of a hop that was recorded, and others may end lower. In, Ga and Zn count as bonded to O, F or N within 2.65, 2.35 and 2.5 Å, and to Cl within 0.35 more. Two anions are bonded within 2.1 Å, or 2.3 with Cl. A metal's count of O leaves out an added O₂. Its bond to O is broken or made if it passes that length by 0.15 Å on both sides. Coordinates are in Å from the middle of the defect's anions, or from the O that has most of a lone hole, as are a form's distances to the chosen site and to other forms. The film's change leaves out any atom that is added or taken out, with its bonds.", "film's_making": "The film is modelled by 8 cubic, periodic and stoichiometric cells of 171 atoms, with no surface and no hydrogen of their own. A learned potential cooled each from a melt, at 10 K/ps from 1,900 to 700 K, at no pressure. r²SCAN relaxed the cells to zero pressure, though a cube keeps a shear stress of about 1 GPa, and aged them: it put a vacancy (neutral, and +2) or a proton at each O, or a hydride beside each metal atom, relaxed, undid that and relaxed again, and kept any form that was over 0.04 eV lower with no O–O or metal–metal bond. A wider search can still find lower ones. A sputtered or ALD film isn't made so, and its structure may differ.", "known_errors": "At 30 sites of ten such defects in three compositions, r²SCAN's search was repeated with up to twice the starts and other random shakes. Of their 55 forms, 51 kept their energy within 0.05 eV. The other four differed by 0.3 to 0.5 eV (20 to 35% of r²SCAN's mean gap), two each way, so a search can miss a lower form. In cells four times as large, relaxed again in r²SCAN at the lower cutoff and with no new search, 55 formation energies moved by 0.13 eV, and 39 levels by 0.12 (root mean squares; both about 9% of that gap). Those of charged added O, of two holes and of two trapped electrons moved by up to 0.5. At the same structures, 16 r²SCAN levels differed in VASP by 0.04 eV, and 47 formation energies by 0.08 (root mean squares; 3 and 6% of that gap). From each method's conduction edge, 27 two-electron levels of added O, and of N, F or Cl in an O's place, lay on average 0.60 eV higher in r²SCAN than in the RPA with G₀W₀'s edge, and 0.42 higher in HSE06 (20 and 14% of G₀W₀'s gap). DD-PBE0's and HISS's differed from the RPA's by 2 and 4% of it (root mean squares).", "lab_check": "No energy or level of this defect in an amorphous film was compared with a measurement, so those and their trends with composition are unchecked. In crystals, the enthalpies of making Zn₃N₂, GaN and InN from their metals' oxides and N₂, with O₂ given off, were compared with measured ones, at 298 K and with r²SCAN's harmonic modes. HSE06's were 8% too low (0.39 eV for each N; a root mean square), which misses our bar of 0.2 eV, DD-PBE0's 8%, r²SCAN's 6% and HISS's 3%. HSE06's changes between metals were off by 22% of the measured changes, within our bar of 50%. In crystalline ZnO, the (0/−1) level's depth under the conduction edge was compared with a measured optical threshold. HSE06's was 45% too shallow (0.95 eV), which misses our bar of 0.3 eV, r²SCAN's 72%, DD-PBE0's 30% and HISS's 27%, though a threshold can overstate a level's depth. There HSE06 puts most of the neutral form's hole on N, as is observed. The level's change between oxides is unchecked. HSE06's gap of amorphous InGaZnO₄ is 21% under measured ones, and DD-PBE0's and HISS's are 8 to 9% over.", "cell": {"atoms": "In36 Ga18 Zn18 O99", "side_Å": 13.19, "film's_density_g/cm³": 6.1}, "site": "cell 5, site 146 (InGaZn), an O that was chosen at random, apart from its cell's others", "that_O_in_the_perfect_film": {"its_metals_(and_how_many_O_each_has)": "Ga at 1.79 Å (4 O), Zn at 1.93 Å (5 O), In at 2.08 Å (6 O)", "Bader_charge_e": -1.3, "electron's_potential_energy_over_the_mean_at_O_eV": 0.4, "atoms_within_3.5_Å_of_it_xyz": "O 0.00 0.00 0.00; Ga -0.89 -1.36 0.75; Zn 1.88 0.23 0.39; In -0.71 1.79 -0.78; O 1.54 2.22 -0.19; O 1.90 -1.97 0.59; O -2.71 -0.98 0.75; O -0.38 -1.79 2.45; O -0.88 -2.91 -0.32; O -0.86 2.85 1.01; O -2.40 0.92 -1.92; O 0.28 2.18 -2.66"}, "cell's_gap_eV": {"r²SCAN": 1.26, "HSE06": 2.34, "DD-PBE0": 3.2, "HISS": 3.25, "HSE06, relaxed": 2.39}, "calculated_static_permittivity_in_the_correction": 13.8, "charges": [{"charge": "+1", "starting_structures": "33", "it_is": "N bonded to an O", "bonds": ["O–N at 1.547 Å"], "its_anions": [{"atom": "O", "its_metals_(and_how_many_O_each_has)": "In at 2.14 Å (5 O), In at 2.14 Å (5 O)", "Bader_charge_e": -0.89}, {"atom": "N", "its_metals_(and_how_many_O_each_has)": "Ga at 1.87 Å (3 O), Zn at 1.95 Å (4 O), In at 2.17 Å (5 O)", "Bader_charge_e": -0.94}], "from_the_chosen_site_Å": 1.33, "film's_change": {"furthest_move": "O by 1.38 Å", "move_over_0.5_Å": "1 O", "bonds_broken": "1 In–O"}, "atoms_within_3.5_Å_xyz": "O -0.42 0.59 0.27; N 0.42 -0.59 -0.27; In -0.15 0.80 -1.84; Ga -0.42 -2.23 0.05; Zn 2.38 -0.64 -0.26; O 1.83 1.53 -1.08; In -0.56 1.35 2.26; O -2.24 -1.95 -0.04; O -1.78 -0.35 2.58; O 0.11 -2.81 1.70; O 1.16 0.44 3.14; O -1.87 -0.01 -2.86; In 1.43 -1.57 2.75", "its_own_atoms'_wavenumbers_cm⁻¹": [817, 709, 487, 412, 271, 226], "highest_filled_Kohn–Sham_level,_where_it's_over_the_valence_edge_and_lies_at_the_defect,_from_the_conduction_edge_eV": {"r²SCAN": -0.99, "HSE06": -1.95, "DD-PBE0": -2.8, "HISS": -2.79, "HSE06, relaxed": -1.91}, "formation_energy_eV": {"r²SCAN": 5.09, "HSE06": 5.24, "DD-PBE0": 5.64, "HISS": 5.89, "HSE06, relaxed": 5.24}, "of_which_the_images'_correction_in_r²SCAN_eV": 0.12, "to_add_for_a_free_energy_eV": {"against": "1 bar of N₂ and 0.2 bar of O₂"}}, {"charge": "0", "starting_structures": "7, of which 1 shared their charge with a band, or had no bond to hold it", "its_anions": [{"atom": "N", "its_metals_(and_how_many_O_each_has)": "Ga at 1.85 Å (3 O), Zn at 1.93 Å (4 O), In at 2.12 Å (5 O)", "Bader_charge_e": -1.13, "spin": 0.79}], "atoms_with_at_least_0.1_of_the_hole's_spin": [{"atom": "N", "its_metals_(and_how_many_O_each_has)": "Ga at 1.85 Å (3 O), Zn at 1.93 Å (4 O), In at 2.12 Å (5 O)", "Bader_charge_e": -1.13, "spin": 0.79, "is_the_defect's_own_atom": true}], "from_the_chosen_site_Å": 0.05, "film's_change": {"furthest_move": "O by 0.07 Å"}, "atoms_within_3.5_Å_xyz": "N 0.00 0.00 0.00; Ga -0.95 -1.41 0.73; Zn 1.88 0.23 0.37; In -0.75 1.78 -0.87; O 1.56 2.25 -0.23; O 1.93 -2.03 0.55; O -2.77 -1.05 0.72; O -0.87 2.78 0.97; O -0.42 -1.85 2.42; O -0.90 -2.94 -0.36; O -2.45 0.89 -2.01; O 0.25 2.17 -2.72", "formation_energy_eV": {"r²SCAN": 4.61, "HSE06": 4.67, "DD-PBE0": 4.67, "HISS": 4.71, "HSE06, relaxed": 4.67}}, {"charge": "−1", "starting_structures": "25", "it_is": "a nitride ion", "its_anions": [{"atom": "N", "its_metals_(and_how_many_O_each_has)": "Ga at 1.86 Å (3 O), Zn at 1.98 Å (4 O), In at 2.12 Å (5 O), In at 2.24 Å (5 O)", "Bader_charge_e": -1.55}], "from_the_chosen_site_Å": 0.44, "film's_change": {"furthest_move": "In by 1.27 Å", "move_over_0.5_Å": "1 In", "bonds_broken": "1 In–O"}, "atoms_within_3.5_Å_xyz": "N 0.00 0.00 0.00; Ga -1.09 -1.08 1.05; Zn 1.72 0.60 0.77; In -0.86 1.87 -0.54; In 0.91 -1.89 -0.80; O 1.93 -1.57 1.09; O -0.94 -2.68 -0.02; O 1.45 2.51 0.11; O -2.91 -0.76 1.07; O -0.61 -1.51 2.76; O 2.04 -0.39 -2.52; O -2.64 1.12 -1.69; O -0.98 2.90 1.30; O 0.08 2.39 -2.39; O 3.49 0.15 0.00", "its_own_atoms'_wavenumbers_cm⁻¹": [719, 575, 400], "highest_filled_Kohn–Sham_level,_where_it's_over_the_valence_edge_and_lies_at_the_defect,_from_the_conduction_edge_eV": {"r²SCAN": -0.5, "HSE06": -1.42, "DD-PBE0": -2.26, "HISS": -2.18, "HSE06, relaxed": -1.5}, "formation_energy_eV": {"r²SCAN": 4.77, "HSE06": 4.62, "DD-PBE0": 4.28, "HISS": 4.57, "HSE06, relaxed": 4.58}, "of_which_the_images'_correction_in_r²SCAN_eV": 0.11, "to_add_for_a_free_energy_eV": {"against": "1 bar of N₂ and 0.2 bar of O₂", "100 °C": -0.05}}], "between_the_charges'_forms_in_r²SCAN_Å": {"+1 and 0": 1.3, "+1 and −1": 1.8, "0 and −1": 0.5}, "levels_from_the_conduction_edge_eV": {"(+1/−1)": {"r²SCAN": -0.16, "HSE06": -0.31, "DD-PBE0": -0.68, "HISS": -0.66, "HSE06, relaxed": -0.33}, "(+1/0)": {"r²SCAN": -0.48, "HSE06": -0.56, "DD-PBE0": -0.97, "HISS": -1.18, "HSE06, relaxed": -0.58}, "(0/−1)": {"r²SCAN": 0.16, "HSE06": -0.06, "DD-PBE0": -0.39, "HISS": -0.14, "HSE06, relaxed": -0.09}}, "those_levels_over_the_valence_edge_eV": {"(+1/−1)": {"r²SCAN": 1.1, "HSE06": 2.03, "DD-PBE0": 2.52, "HISS": 2.59, "HSE06, relaxed": 2.06}, "(+1/0)": {"r²SCAN": 0.78, "HSE06": 1.78, "DD-PBE0": 2.24, "HISS": 2.07, "HSE06, relaxed": 1.82}, "(0/−1)": {"r²SCAN": 1.42, "HSE06": 2.29, "DD-PBE0": 2.81, "HISS": 3.11, "HSE06, relaxed": 2.3}}, "correlation_energy_U,_the_second_electron's_level_less_the_first's_eV": {"r²SCAN": 0.65, "HSE06": 0.51, "DD-PBE0": 0.58, "HISS": 1.04, "HSE06, relaxed": 0.49}, "stablest_of_these_charges_at_the_conduction_edge,_before_any_hop": {"r²SCAN": "0", "HSE06": "−1", "DD-PBE0": "−1", "HISS": "−1", "HSE06, relaxed": "−1"}, "those_methods_agree_on_it": false, "formation_energy_of_this_site's_bare_vacancy,_before_any_settling_elsewhere,_by_charge_eV": {"+2": {"r²SCAN": 3.62, "HSE06": 3.9, "DD-PBE0": 4.69, "HISS": 5.09, "HSE06, relaxed": 3.94}, "0": {"r²SCAN": 3.73, "HSE06": 3.6, "DD-PBE0": 3.66, "HISS": 4.13, "HSE06, relaxed": 3.6}}, "energy_of_filling_it_from_½N₂,_with_electrons_at_the_conduction_edge_eV": {"from charge 0 to −1": {"r²SCAN": 1.04, "HSE06": 1.02, "DD-PBE0": 0.63, "HISS": 0.44, "HSE06, relaxed": 0.98}, "from charge +2 to −1": {"r²SCAN": 1.15, "HSE06": 0.72, "DD-PBE0": -0.4, "HISS": -0.52, "HSE06, relaxed": 0.64}}, "note_on_the_runs": "A run of rough relaxations has up to four, with the time of all and the steps of the longest.", "run_times": ["rough r²SCAN relaxations of a search, in our DFT code, 38 runs (171 atoms): 151 to 2,515 s each on 4 vCPUs (AMD EPYC, Intel Xeon).", "relaxations with a learned potential, and not DFT, 2 runs (171 atoms): 8 s each on one shared H100.", "r²SCAN relaxation and single point, in our DFT code, 4 runs (171 atoms): 189 to 401 s each on 8 vCPUs (AMD EPYC, Intel Xeon).", "single points in HSE06, DD-PBE0, HISS, with the search for lower states, in our DFT code, 4 runs (171 atoms): 45 to 99 s each on one H100.", "HSE06 relaxation and single point, in our DFT code, 3 runs (171 atoms): 25 to 51 s each on one H100.", "r²SCAN force constants by finite differences, in our DFT code, 3 runs (171 atoms): 255 to 388 s each on 8 vCPUs (AMD EPYC, Intel Xeon).", "the molecule N₂ in each method, with its modes, in our DFT code (2 atoms): 489 s on 8 vCPUs (Intel Xeon).", "the molecule O₂ in each method, in our DFT code (2 atoms): 291 s on 8 vCPUs (AMD EPYC).", "rough r²SCAN relaxations of a search, in our DFT code (171 atoms): 49 s on 8 vCPUs (AMD EPYC).", "HSE06 relaxation and single point, in our DFT code (171 atoms): 23 s on one H200.", "single points in r²SCAN, HSE06, DD-PBE0, HISS, with the search for lower states, in our DFT code (171 atoms): 144 s on one H200.", "single points in HSE06, with the search for lower states, in our DFT code (171 atoms): 37 s on one H200."]}